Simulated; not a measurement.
{"formula": "Sr3Co2NbO9", "space_group": "C2", "property": "band gap and magnetic moments under pressure", "method": {"name": "r²SCAN+U (U = 2.3 eV on Co), from cells of slightly less and more volume with the shape and atoms relaxed, at 0 K", "program": "dft", "known_error": "In our tests of r²SCAN on nine mostly stiff crystals without moments, the gap's dE/d ln V was on average 1.0 eV from the measured one and its dE/dP 7 meV per GPa, though a soft crystal's error per GPa can be many times that, and those tests say nothing of a magnet's slopes."}, "notes": ["The remaining notes are on the crystal's structure and ground state.", "In our tests on oxides, the gap in r²SCAN with a U missed measured ones by 0.5 eV on average, and was about as often too wide as too narrow.", "r²SCAN+U can choose the wrong magnetic order, or give one to a crystal that really has none.", "With a U, an order of the d orbitals can distort a crystal far more than it really does."], "caution": "Some of these results are doubtful; see the notes after them.", "values": {"gap_slope_with_pressure_meV_per_GPa": null, "gap_slope_with_log_volume_eV": null, "least_direct_gap_slope_with_log_volume_eV": null, "log_moment_slope_with_log_volume": 0.39, "hydrostatic_bulk_modulus_GPa": 141}, "structure": {"cell": {"a": 9.607, "b": 5.559, "c": 6.803, "beta": 90.53}, "sites": [["Sr", "2a", 0, 0, 0], ["Sr", "4c", 0.1655, 0.5006, 0.3239], ["Co", "4c", 0.1667, 0.5024, 0.8389], ["Nb", "2b", 0, 0.0051, 0.5], ["O", "2a", 0, 0.4845, 0], ["O", "4c", 0.0824, 0.7708, 0.6727], ["O", "4c", 0.0851, 0.273, 0.6656], ["O", "4c", 0.1669, 0.0114, 0.3352], ["O", "4c", 0.25, 0.2051, 0.9941]], "relaxed_in": "r²SCAN+U (U = 2.3 eV on Co)", "starting_structure": "a calculated one from the Alexandria database"}, "ground_state": {"method": "r²SCAN+U", "program": "dft", "energy_above_hull_meV_per_atom": 36, "band_gap_eV": 0.44, "magnetic_order": "antiferromagnetic"}, "notes_on_the_results": {"notes": ["With 2% less and more volume (steps of 0.02 in ln V), and the shape and atoms relaxed, in the same magnetic order, the pressure changes by +2.99 and −2.64 GPa, which is a bulk modulus of 141 GPa. Each 1% of volume changes a by 0.34%, b by 0.35% and c by 0.31%, and the angles too.", "The r²SCAN+U gap changes by +7 meV when squeezed and by +1 meV when stretched. Those make no single slope. The squeezed side alone gives a dE/d ln V of −0.35 eV and the stretched side 0.05, and neither counts as a result.", "The least direct gap changes by +7 meV when squeezed and by +1 meV when stretched. Those make no single slope. The squeezed side alone gives a dE/d ln V of −0.35 eV and the stretched side 0.05, and neither counts as a result.", "The integral of the spin density's size, which is 0.47 μB per atom, changes by −0.78% when squeezed and by +0.78% when stretched, so d ln m/d ln V is 0.39.", "The remaining notes are on the crystal's structure and ground state.", "The crystal's relaxation began in space group P-3m1 with 15 atoms in the primitive cell, and didn't keep that symmetry."]}, "run_times": {"this_property": ["r²SCAN+U relaxation in a fixed cell, 7 runs (30 atoms, 120 k-points, spin-polarised): from 98 s (5 steps) to 2.8 min (7 steps) on 16 vCPUs (AMD EPYC), summing to 15 min.", "r²SCAN+U single point with band energies, 3 runs (30 atoms, 120 k-points, spin-polarised): from 56 s to 75 s (both of those: bands at 55 k-points) on 16 vCPUs (AMD EPYC), summing to 3.2 min.", "Together these used 4.9 vCPU-hours."]}}